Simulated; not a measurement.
{"formula": "Fe3Rh4Ir", "space_group": "Pmma", "property": "relaxed structure and formation energy", "method": {"name": "r²SCAN", "program": "dft", "known_error": "On magnetic metals in our tests, it missed measured formation enthalpies by 0.08 eV per atom and volumes by 2% on average. Its competing phases and elements may have used any of our builds. Put on one zero, their energies agreed within 0.13 meV per atom in nine of ten, but about one magnetic run in fifty ended in another state."}, "notes": ["A learned potential took the relaxation's first steps, and DFT finished it. No distortion of lower symmetry was looked for, except any that an order of spins or orbitals brings, so the crystal may be unstable against one.", "The values with spin–orbit coupling rest on a further run, with no atom moved and the spins started along c. All the others leave it out.", "The hull is built from a list of measured and predicted phases of these elements, in the same method. Most of those were relaxed by a learned potential and then loosely by DFT, which in a few left the potential's cell as it was.", "In our tests the cohesive energies of 22 transition metals missed by 0.4 eV per atom on average, and a compound carries its elements' errors in proportion.", "The states at the Fermi level are averaged over about 0.1 eV.", "A label such as Fe1 counts that element's sites, in the structure's order.", "The formation energy is relative to ferromagnetic bcc Fe, fcc Rh and fcc Ir.", "Our list of phases has no other structure of this formula, so none was compared.", "r²SCAN puts the magnetic metals Cr, Fe and Co too low in energy beside many of their compounds, so one that has been made can seem unstable, most of all where that element is among its competing phases. In our tests, the formation energies of CoSb, Co₂P, Zr₂Co, HfCo₂, FeGe, FeSi and Cr₃Si lay about 0.1 to 0.2 eV per atom above measured ones, but those of Pt's alloys with Cr or Fe (CrPt₃, FePt, FePt₃ and Fe₃Pt) lay about as far below.", "r²SCAN can give a metal moments that are too large, or that the real one lacks, and can choose the wrong order."], "structure": {"cell": {"a": 8.708, "b": 5.393, "c": 4.55}, "sites": [["Fe", "2a", 0, 0, 0], ["Fe", "2e", 0.25, 0, 0.3644], ["Fe", "2f", 0.25, 0.5, 0.3473], ["Rh", "4h", 0, 0.2489, 0.5], ["Rh", "4k", 0.25, 0.2475, 0.8576], ["Ir", "2b", 0, 0.5, 0]], "relaxed_in": "r²SCAN", "before_relaxation": {"source": "a calculated one from the Alexandria database", "space_group": "Pmma", "cell": {"a": 8.712, "b": 5.394, "c": 4.607}, "sites": [["Fe", "2a", 0, 0, 0], ["Fe", "2e", 0.25, 0, 0.3387], ["Fe", "2f", 0.25, 0.5, 0.3357], ["Rh", "4h", 0, 0.2489, 0.5], ["Rh", "4k", 0.25, 0.2464, 0.8449], ["Ir", "2b", 0, 0.5, 0]]}}, "values": {"formation_energy_eV_per_atom": -0.106, "energy_above_hull_meV_per_atom": 78, "cohesive_energy_eV_per_atom": 5.47, "band_gap_eV": 0.0, "states_at_fermi_level_per_eV_per_atom": 0.73, "unenhanced_sommerfeld_coefficient_mJ_per_K2_per_mol_of_atoms": 1.73, "density_g_per_cm3": 11.99, "volume_Å3_per_atom": 13.36, "magnetic_order": "antiferromagnetic", "kind_of_order_is_decided_in_this_method": true, "net_moment_μB_per_formula_unit": 0.0, "formation_energy_with_spin_orbit_eV_per_atom": -0.109, "band_gap_with_spin_orbit_eV": 0.0, "states_at_fermi_level_with_spin_orbit_per_eV_per_atom": 0.75, "dimensions_of_bonding": 3, "is_polar": false, "nearest_neighbours_Å": {"Fe–Rh": 2.61, "Rh–Ir": 2.65}, "neighbours": {"Fe1": "8 Rh (4 at 2.63 and 4 at 2.64 Å), 2 Ir at 2.70 Å and 2 Fe at 2.74 Å [cuboctahedron]", "Fe2": "8 Rh (2 at 2.61, 4 at 2.63 and 2 at 2.66 Å) and 4 Fe (2 at 2.70 and 2 at 2.74 Å) [anticuboctahedron]", "Fe3": "8 Rh (2 at 2.61, 4 at 2.66 and 2 at 2.69 Å), 2 Ir at 2.69 Å and 2 Fe at 2.70 Å [anticuboctahedron]", "Rh1": "6 Fe (2 at 2.63, 2 at 2.64 and 2 at 2.66 Å), 2 Ir at 2.65 Å and 4 Rh (1 at 2.68, 1 at 2.71 and 2 at 2.72 Å) [cuboctahedron]", "Rh2": "6 Fe at 2.61 to 2.69 Å, 2 Ir at 2.65 Å and 4 Rh (1 at 2.67 and 3 at 2.72 Å) [anticuboctahedron]", "Ir": "8 Rh at 2.65 Å and 4 Fe (2 at 2.69 and 2 at 2.70 Å) [cuboctahedron]"}, "lowest_mixture_of_other_formulas": [{"formula": "FeRh", "space_group": "Pm-3m", "share_of_atoms": 0.722, "formation_energy_eV_per_atom": -0.235, "structure_is_from": "the Materials Project"}, {"formula": "RhIr2", "space_group": "Immm", "share_of_atoms": 0.167, "formation_energy_eV_per_atom": -0.027, "structure_is_from": "Alexandria"}, {"formula": "FeRh6Ir", "space_group": "Fm-3m", "share_of_atoms": 0.111, "formation_energy_eV_per_atom": -0.083, "structure_is_by_analogy": true}], "energy_above_that_mixture_meV_per_atom": 78}, "run_times": {"relaxation_and_ground_state": ["The learned potential PET-OMat, first guess at the structure, which DFT may not use (16 atoms): 8 s on 4 vCPUs (AMD EPYC).", "r²SCAN single point, 2 runs (16 atoms): 20 s (48 k-points, spin-polarised) and 36 s (224 k-points, light settings) on 4 vCPUs (Intel Xeon).", "r²SCAN single point, 39 runs (spin-polarised): from 13 s (16 atoms, 224 k-points, light settings) to 1.7 min (32 atoms, 128 k-points, light settings) on 16 vCPUs (Intel Xeon), summing to 28 min.", "r²SCAN relaxation, 3 runs (spin-polarised): from 57 s (16 atoms, 180 k-points, 7 steps) to 76 s (32 atoms, 90 k-points, 5 steps) on 16 vCPUs (Intel Xeon), summing to 3.3 min.", "r²SCAN single point with band energies (32 atoms, 224 k-points, bands at 124 k-points, spin-polarised): 2.7 min on 16 vCPUs (Intel Xeon).", "r²SCAN single point with density of states (32 atoms, 54 k-points, 432-point k-mesh for the density of states, spin-polarised): 65 s on 16 vCPUs (Intel Xeon).", "r²SCAN+SOC single point with density of states (32 atoms, 54 k-points, 432-point k-mesh for the density of states): 4.7 min on 16 vCPUs (Intel Xeon).", "Together these used 11 vCPU-hours."]}}